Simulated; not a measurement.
{"formula": "Y2Ag2Se3S", "space_group": "Cm", "property": "relaxed structure and formation energy", "method": {"name": "r²SCAN", "program": "dft", "known_error": "On compounds other than oxides and halides in our tests, it missed measured formation enthalpies by 0.06 eV per atom and volumes by 1.6% on average. Its competing phases and elements may have used any of our builds. Put on one zero, their energies agreed within 0.13 meV per atom in nine of ten, but about one magnetic run in fifty ended in another state."}, "notes": ["A learned potential took the relaxation's first steps, and DFT finished it. No distortion of lower symmetry was looked for, except any that an order of spins or orbitals brings, so the crystal may be unstable against one.", "The hull is built from a list of measured and predicted phases of these elements, in the same method. Most of those were relaxed by a learned potential and then loosely by DFT, which in a few left the potential's cell as it was.", "In our tests the cohesive energies of 22 transition metals missed by 0.4 eV per atom on average, and a compound carries its elements' errors in proportion.", "A label such as Y1 counts that element's sites, in the structure's order.", "The formation energy is relative to fcc Ag, hcp Y (ferromagnetic in r²SCAN, unlike the real metal; the moments lower that metal by about 40 meV per Y atom), trigonal Se and orthorhombic S₈.", "Our list of phases has no other structure of this formula, so none was compared.", "r²SCAN puts Cu's and Ag's filled d levels too high, so such a compound's gap is typically 0.6 to 1.1 eV too narrow, and can close."], "values": {"formation_energy_eV_per_atom": -1.464, "energy_above_hull_meV_per_atom": 11, "cohesive_energy_eV_per_atom": 4.53, "band_gap_eV": 1.34, "gap_is_direct": true, "least_direct_gap_eV": 1.34, "density_g_per_cm3": 5.75, "volume_Å3_per_atom": 23.9, "magnetic_order": "none", "dimensions_of_bonding": 3, "is_polar": true, "nearest_neighbours_Å": {"Ag–S": 2.64, "Ag–Se": 2.7, "Y–S": 2.75}, "neighbours": {"Ag": "1 S at 2.64 Å, 3 Se at 2.70 Å and 3 Y (1 at 3.44, 1 at 3.45 and 1 at 3.48 Å) [AgSSe₃, with angles of 100, 101, 125 and 133°]", "Y1": "2 S at 2.75 and 2.80 Å, 4 Se (1 at 2.87, 2 at 2.88 and 1 at 2.90 Å) and 2 Ag at 3.44 Å [YS₂Se₄ octahedron, angles 83 to 99°]", "Y2": "1 S at 2.76 Å and 5 Se (2 at 2.86, 1 at 2.88 and 2 at 2.89 Å) [YSSe₅ octahedron, angles 85 to 95°]", "Se1": "2 Ag at 2.70 Å and 3 Y (1 at 2.87, 1 at 2.88 and 1 at 2.90 Å)", "Se2": "2 Ag at 2.70 Å and 3 Y (1 at 2.86, 1 at 2.88 and 1 at 2.89 Å)", "S": "2 Ag at 2.64 Å and 3 Y (1 at 2.75, 1 at 2.76 and 1 at 2.80 Å)"}, "lowest_mixture_of_other_formulas": [{"formula": "YAgSe2", "space_group": "P-42_1m", "share_of_atoms": 0.667, "formation_energy_eV_per_atom": -1.434, "structure_is_by_analogy": true}, {"formula": "Y2S3", "space_group": "Ia-3", "share_of_atoms": 0.208, "formation_energy_eV_per_atom": -2.408, "structure_is_by_analogy": true}, {"formula": "Ag2Se", "space_group": "P2_12_12_1", "share_of_atoms": 0.125, "formation_energy_eV_per_atom": -0.132, "structure_is_from": "the Materials Project"}], "energy_above_that_mixture_meV_per_atom": 11}, "structure": {"cell": {"a": 9.388, "b": 9.634, "c": 4.229, "beta": 90.67}, "sites": [["Ag", "4b", 0, 0.249, 0], ["Y", "2a", 0.2373, 0, 0.7561], ["Y", "2a", 0.7524, 0, 0.2], ["Se", "2a", 0.4467, 0, 0.2575], ["Se", "4b", 0.248, 0.2977, 0.7051], ["S", "2a", 0.0462, 0, 0.2429]], "relaxed_in": "r²SCAN", "before_relaxation": {"source": "a calculated one from the Open Quantum Materials Database", "space_group": "Cm", "cell": {"a": 9.4, "b": 9.656, "c": 4.264, "beta": 90.79}, "sites": [["Ag", "4b", 0, 0.2497, 0], ["Y", "2a", 0.2386, 0, 0.7737], ["Y", "2a", 0.7541, 0, 0.191], ["Se", "2a", 0.4494, 0, 0.2703], ["Se", "4b", 0.248, 0.2968, 0.7003], ["S", "2a", 0.047, 0, 0.2535]]}}, "notes_on_the_results": {"notes": ["Through its 3 Se and 1 S, Ag shares edges with 4 Y, and corners with 4 Ag (Ag–Se/S–Ag 121 to 130°) and 4 Y. Through its 4 Se and 2 S, Y1 shares edges with 4 Ag and 2 Y, and corners with 4 Ag and 8 Y (Y–S/Se–Y 128 to 138°). Through its 5 Se and 1 S, Y2 shares edges with 4 Ag and 2 Y, and corners with 4 Ag and 8 Y (Y–S/Se–Y 128 to 138°).", "The Y₂S₃ in the mixture lies 9 meV per atom below a measured form, which is in space group P2_1/m (COD 4030479).", "No moments survive from a start with parallel spins.", "The band gap is direct, at Γ."]}, "run_times": {"relaxation_and_ground_state": ["The learned potential PET-MAD, first guess at the structure, which DFT may not use (8 atoms): 13 s on 4 vCPUs (AMD EPYC).", "r²SCAN single point, 2 runs (8 atoms): 21 s (48 k-points, spin-polarised) and 24 s (192 k-points) on 4 vCPUs (AMD EPYC).", "r²SCAN relaxation (8 atoms, 48 k-points, 5 steps): 22 s on 4 vCPUs (AMD EPYC).", "r²SCAN single point with band energies, 2 runs (8 atoms, 48 k-points): 11 s (bands at 5 k-points) and 24 s (bands at 96 k-points) on 4 vCPUs (AMD EPYC).", "Together these used 7.7 vCPU-minutes."]}}